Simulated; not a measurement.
{"step": "ring-C5* → CCCCC*", "abbreviations": {"ring-C5": "a ring of bare carbon atoms, C5"}, "face": "Mo(321)", "about": "Part of a survey of atoms and small clusters of C, B, Si and P, some with N or O, which a precursor or co-reactant might leave in the thermal atomic layer deposition of Mo on itself. The slab was cut from the crystal at rev-vdW-DF2's lattice (a = 3.149 Å), and is 8.2 Å thick, with its lowest 45% of atoms held. It has narrow (110) terraces, between close-packed steps. In rev-vdW-DF2's tests of this slab with Cl, CO and an adatom, a finer k-mesh than the energies' moved an energy of adsorption by up to 0.02 eV (0.9%), a wider cell (where the site was the same) by 0.010 eV (0.5%), and more held layers by 0.007 eV (0.4%), where the percentages are of those energies' mean size.", "method": "Plane-wave PAW DFT in our DFT code. rev-vdW-DF2 made the structures and vibrations, from starts that learned potentials proposed, and r²SCAN+rVV10, optB88-vdW and RPBE are single points on those structures. optB88-vdW is close kin to rev-vdW-DF2, so their agreement shows little, and RPBE has no dispersion, so it binds large fragments too weakly. A star marks what is adsorbed. Each fragment is alone in its cell on a clean face, where a film that grows is crowded and rough. Energies are electronic, with no zero-point energy unless they say so. The slab is Mo66, with its lowest 30 atoms held, in a cell of 1.11 nm² by 22.5 Å, with a dipole correction. Its k-mesh is 2×2 shifted for structures and 3×3 for energies, which are extrapolated from a Gaussian smearing of 0.2 eV. Each energy had a search for lower electronic states. rev-vdW-DF2's also tested for a magnet, and the other methods have spin only where it found one. Wavenumbers are with the slab held still, so by the reduced mass the stretch of a bond to one of its atoms is too low, by up to about half where that atom is much the lighter. Reactants and products are each at their lowest found, and apart, from runs that aren't among those timed here. Atoms count as bonded within 1.22 times the sum of their covalent radii plus 0.1 Å, and hollows of different stacking aren't told apart.", "search": "The learned potential PET-MAD began 18 scans and 40 guesses with the bonds half made, and refined the lowest, which it also tried at 24 other places. Another learned potential climbed from 32 copies of the lowest tops. DFT tried 4 of the lowest paths, and a lower one may exist. Moves between sites and conformers are taken to be faster than the step. One calculator jumped between all these structures, which is the likely cause of any warning on its trajectory's energy.", "known_errors": ["Against 15 barriers of small molecules on Ru, Rh, Ir and NiAl, derived from measurements (three are those of functionals that match molecular beams, one of them RPBE), the mean absolute error was 0.41 eV (46% of the mean size) in rev-vdW-DF2, 0.50 (55%) in r²SCAN+rVV10, 0.35 (39%) in optB88-vdW and 0.16 (18%) in RPBE. On average rev-vdW-DF2 put the 7 from the gas 0.56 eV (77%) too low, the 5 splittings on the surface 0.29 eV (31%) too low and the 3 recombinations 0.28 eV (22%) too high. In rev-vdW-DF2, 29 differences between them of over 0.2 eV (0.87 on average) were 58% off, and 86% had the right sign. So rev-vdW-DF2 missed our pass mark (0.2 eV and 25%, with differences under 50% off and 85% right in sign). RPBE met it. Trends between faces are barely tested. No measured case had a halogen, a precursor or a large ligand, or was on Mo or a silicide.", "No measured case had B, Si, P, a bare cluster or a C–C scission, and the error in an energy of formation grows with each atom.", "A random 162 steps were searched again on PET-MAD alone, about three times as hard and from another seed. In rev-vdW-DF2 its top was over 0.1 eV lower (about 14% of a typical barrier) in 24, and that much higher in 11. Only 10 of the lower ones were converged saddles that lead to the products, and those were at most 0.5 eV lower.", "As a test of the program alone, VASP made r²SCAN+rVV10 single points on the same structures for 1099 steps of smaller fragments without spin. Its barriers differed from our DFT code's by a mean 0.004 eV (0.6% of their mean size), and by at most 0.03."], "outcome": "The top is a saddle that was converged on DFT's forces, with a negative curvature along its mode. DFT relaxations from its two sides gave the structures before and after it. Those could stop at 0.05 eV/Å, so either may be a shelf and no true minimum.", "top_above_the_reactants_eV": {"rev-vdW-DF2": 0.36, "r²SCAN+rVV10": 0.36, "optB88-vdW": 0.36, "RPBE": 0.36, "range": "0.00 eV, 0% of their mean size (0.00 eV without RPBE)"}, "reaction_energy_eV": {"rev-vdW-DF2": -1.94, "r²SCAN+rVV10": -2.02, "optB88-vdW": -1.9, "RPBE": -1.82, "range": "0.20 eV, 10% of their mean size (0.12 eV without RPBE)", "signs": "agree"}, "rates": {"about": "By transition-state theory, at kT/h over the highest in free energy of the top and the two sides, with no tunnelling, diffusion or count of equivalent paths. Where two fragments meet, a constant is per site, and is to be multiplied by both coverages. The adsorbate's atoms vibrate harmonically on a rigid slab, with imaginary modes and those under 50 cm⁻¹ raised to that, which understates the entropy of what is loosely bound.", "°C": [200, 300, 400], "forward": {"rev-vdW-DF2_zero_point_change_to_the_top_eV": -0.05, "rev-vdW-DF2_prefactor_over_the_top_at_300_°C_per_s": "1.0e+13", "log10_rate_constant_per_s": {"rev-vdW-DF2": [9.7, 10.3, 10.7], "r²SCAN+rVV10": [9.7, 10.3, 10.8], "optB88-vdW": [9.7, 10.3, 10.8], "RPBE": [9.7, 10.3, 10.7], "range": [0.0, 0.0, 0.1], "range_without_RPBE": [0.0, 0.0, 0.1]}}, "backward": {"rev-vdW-DF2_zero_point_change_to_the_top_eV": 0.0, "rev-vdW-DF2_prefactor_over_the_top_at_300_°C_per_s": "7.3e+12", "log10_rate_constant_per_s": {"rev-vdW-DF2": [-11.6, -7.3, -4.3], "r²SCAN+rVV10": [-12.5, -8.1, -4.9], "optB88-vdW": [-11.1, -6.9, -4.0], "RPBE": [-10.3, -6.3, -3.4], "range": [2.2, 1.8, 1.5], "range_without_RPBE": [1.4, 1.2, 0.9]}}}, "in_rev-vdW-DF2": {"apart": {"ring-C5*": "C to 3 Mo (×4); C to 2 Mo", "CCCCC*": "C to 4 Mo (×3); C to 3 Mo (×2)"}, "along_the_path": {"before": {"eV_against_the_top_on_the_structures_mesh": -0.36, "parting_C1–C2_Å": 1.53, "bonded": "C to 2 Mo; C to 3 Mo (×4)"}, "top": {"eV_against_the_top_on_the_structures_mesh": 0.0, "parting_C1–C2_Å": 2.0, "bonded": "C to 3 Mo (×4); C to 4 Mo"}, "after": {"eV_against_the_top_on_the_structures_mesh": -1.41, "parting_C1–C2_Å": 3.64, "bonded": "C to 3 Mo (×5)"}}, "at_the_top": {"bonds_to_the_slab_Å": {"C1–Mo(s)": [2.14, 2.17, 2.65], "C2–Mo(s)": [2.21, 2.29, 2.36, 2.69], "C3–Mo(s)": [2.18, 2.26, 2.34], "C4–Mo(s)": [2.2, 2.26, 2.26], "C5–Mo(s)": [2.19, 2.28, 2.37]}, "own_bonds_Å": {"C2–C3": 1.45, "C3–C4": 1.47, "C1–C5": 1.44, "C4–C5": 1.48}, "bader_charge_e": -2.64, "bader_charges_e": {"C1": -0.5, "C2": -0.58, "C3": -0.52, "C4": -0.52, "C5": -0.52}, "work_function_eV": {"clean": 4.45, "with_it": 4.7}, "d_band_centre_of_the_bonded_atoms_when_clean_eV": -0.19, "largest_move_of_a_slab_atom_Å": 0.29, "wavenumbers_cm-1": "486i 237 258 325 410 452 493 575 630 658 725 892 938 1050 1056", "structure_Å": "C1 0.00 0.00 0.86; C2 -1.93 -0.35 0.45; C3 -2.41 1.02 0.51; C4 -1.40 2.01 0.92; C5 -0.06 1.42 1.12; Mo(s) -0.75 0.95 -0.91; Mo(s) 1.25 -0.94 -0.65; Mo(s) 2.05 1.46 0.04; Mo(s) -1.67 -1.46 -1.53; Mo(s) -3.70 0.52 -1.38; Mo(s) -3.49 -2.07 0.07; Mo(s) -2.78 2.96 -0.59; Mo(s) 0.14 3.44 0.09"}}, "run_times": ["a search for a fragment's poses with the learned potential PET-MAD (71 atoms): 516 s on 16 vCPUs (Intel Xeon).", "a search for a step's saddles with the learned potential PET-MAD (71 atoms): 286 s on 16 vCPUs (Intel Xeon).", "rev-vdW-DF2 search for a saddle and its ends in our DFT code, with the learned potential PET-MAD choosing the steps, 2 runs (71 atoms): 248 to 1,279 s each on 16 vCPUs (AMD EPYC, Intel Xeon).", "rev-vdW-DF2 relaxation of a slab in our DFT code (66 atoms): 29 s on 16 vCPUs (AMD EPYC).", "rev-vdW-DF2 single point on a slab in our DFT code, with a search for lower electronic states, 3 runs (66 to 71 atoms): 15 to 328 s each on 16 vCPUs (AMD EPYC).", "r²SCAN+rVV10 single point on a slab in our DFT code, with a search for lower electronic states, 2 runs (66 to 71 atoms): 109 to 225 s each on 16 vCPUs (AMD EPYC, Intel Xeon).", "optB88-vdW single point on a slab in our DFT code, with a search for lower electronic states, 2 runs (66 to 71 atoms): 31 to 189 s each on 16 vCPUs (AMD EPYC, Intel Xeon).", "RPBE single point on a slab in our DFT code, with a search for lower electronic states, 2 runs (66 to 71 atoms): 29 to 37 s each on 16 vCPUs (AMD EPYC).", "searches for saddles and their ends with a learned potential, and not DFT (71 atoms): 17 s on one shared H100.", "rev-vdW-DF2 force constants of an adsorbate by finite differences in our DFT code (71 atoms): 1,182 s on 16 vCPUs (Intel Xeon)."]}